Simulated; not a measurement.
{"material": "Ti₂Ga₃ on 3C-SiC(110)", "family": "contacts to silicon carbide", "design": {"semiconductor": "3C-SiC", "face": "(110)", "contact": "Ti2Ga3"}, "name": "Ti₂Ga₃ on 3C-SiC(110)", "semiconductor": "3C-SiC", "semiconductor_face": "(110)", "contact": "Ti2Ga3", "contact_structure": "relaxed from COD 1522704", "contact_space_group": "P4/m", "spin": "none, so any magnetic order is left out", "terminating_element": null, "segregated_element": null, "method": "Periodic cells of alternating semiconductor and contact, each with two interfaces and its own orientation of the contact, which takes the strain. The learned potential PET-MAD chose each cell's endings and arrangement. Our DFT code then relaxed all but the semiconductor's middle in r²SCAN (PAW, 480 eV). A barrier joins r²SCAN's Fermi level to the bulk's HSE06 band edges through the electrostatic potential in that middle, with spin–orbit coupling in the valence edge. It and the interface energy are means of the cell's two interfaces. The interface energy is against the bulk semiconductor and the strained contact, whose strain energy is the learned potential's, at the chemical potentials given, which are in the middle of any range that is left free, and against the pure element for any added atoms. That with no reservoir has each cell at the potentials that favour it least, of those that the two crystals allow. A relaxation has settled once its forces are under 0.12 eV/Å and the next step promises under 0.03 eV, or once they are under 0.35 eV/Å and two steps have gained under 0.03 eV.", "check_against_measurements": {"summary": "This method failed its comparison with measurements on such contacts. Against 8 published barriers of cleanly laid or reacted contacts on bare 6H-SiC, it was 0.39 eV off (root mean square), and 0.18 eV too high on average. Seven more, on oxygen-covered 3C-SiC, were 0.71 eV too low. Over all 15, the difference between two contacts was 0.51 eV off, which is worse than the 0.41 eV of predicting none, and had the right sign in only 12 of 23 pairs that differ by 0.2 eV or more. Most compounds, and interface energies, are unchecked. The calculated gaps are 0.11 to 0.14 eV under the measured ones in Hara's thesis (Kyoto University). So these values are this method's, and aren't known to be a real contact's.", "properties": {}}, "notes": ["with one cell, the barrier is that of the arrangement found, and another search could give a different one", "every interface is clean and at 0 K; the search lets the outer 3 to 4 Å of each crystal mix, which for a reactive metal can take up most or all of the contact, as that may be only 11 Å thick", "the search is short and can miss the lowest arrangement, and the barriers have no image lowering or band bending", "the k-mesh is shifted to leave out the zone's centre, so states at a band's very edge aren't sampled; a negative barrier means that the Fermi level lies in the band, and its size is rough", "VASP supplied the band edges' small steps from the k-mesh to the true extrema, and the spin–orbit shift"], "electron_barrier_eV": 0.3, "hole_barrier_eV": 1.92, "hse06_band_gap_eV": 2.22, "interface_energy_J_per_m2": 2.28, "interface_energy_with_no_reservoir_J_per_m2": 2.44, "values_are": "means over the cells", "cells_without_a_result": 0, "barrier_standard_error_eV": 0.27, "barrier_standard_error_is": "from the 0.27 eV by which such a contact's cells usually scatter", "chemical_potentials_against_the_elements_eV": {"Si": -0.36, "C": -0.36, "Ti": -0.64, "Ga": -0.43}, "cells": [{"contact_face": "(111)", "contact_strains_percent": [3.6, -1.3], "area_angstrom2": 53.6, "formula": "C64Ga26Si64Ti19", "electron_barrier_eV": 0.3, "hole_barrier_eV": 1.92, "interface_energy_J_per_m2": 2.28, "rough_electron_barriers_at_the_semiconductors_upper_and_lower_faces_from_the_field_in_its_middle_eV": [0.45, 0.15], "k_mesh": [4, 4, 1], "largest_force_eV_per_angstrom": 0.088, "relaxation_settled": true, "thickest_mixed_layer_angstrom": 0.0, "contact_atoms": 45, "contact_atoms_over_3.6_angstrom_from_the_semiconductors": 26, "structure_from_the_learned_potential": {"lattice_angstrom": [[6.157, 4.354, 0.0], [-6.157, 4.354, 0.0], [5.136, -0.092, 38.208]], "species": ["Ga", "Ti", "Ga", "Ti", "Ga", "Ga", "Ga", "Ti", "Ga", "Ti", "Ga", "Ti", "Ti", "Si", "Si", "C", "C", "Si", "C", "C", "Si", "C", "C", "Si", "Si", "C", "Si", "Si", "C", "Si", "C", "Si", "C", "Si", "C", "Si", "C", "C", "C", "C", "Si", "C", "Si", "Si", "Si", "Si", "C", "Si", "C", "Si", "C", "Si", "C", "Si", "C", "Si", "C", "Si", "C", "Si", "C", "Si", "C", "Si", "C", "Si", "C", "Si", "C", "Si", "C", "Si", "C", "Si", "C", "Si", "C", "Si", "C", "Si", "C", "Si", "C", "Si", "C", "Si", "C", "Si", "C", "Si", "C", "Si", "C", "Si", "C", "Si", "C", "Si", "C", "Si", "C", "Si", "C", "Si", "C", "Si", "C", "Si", "C", "Si", "C", "Si", "C", "Si", "C", "Si", "C", "C", "Si", "Si", "Si", "C", "C", "Si", "C", "C", "Si", "C", "C", "Si", "C", "Si", "Si", "C", "Si", "Si", "Si", "Si", "C", "C", "C", "Ga", "Ti", "Ti", "Ga", "Ti", "Ga", "Ga", "Ga", "Ga", "Ti", "Ga", "Ti", "Ga", "Ti", "Ga", "Ti", "Ga", "Ga", "Ga", "Ti", "Ga", "Ti", "Ga", "Ti", "Ga", "Ti", "Ga", "Ga", "Ga", "Ti", "Ga", "Ti"], "cartesian_positions_angstrom": [[-5.752, 4.238, -16.037], [3.758, 4.948, -15.814], [1.159, 6.052, -15.5], [-1.618, 6.57, -15.02], [1.892, 3.209, -15.011], [-0.563, 4.243, -14.908], [-3.89, 5.206, -14.119], [-0.338, 1.948, -13.816], [-3.227, 2.307, -13.722], [0.299, 7.747, -13.433], [3.929, 4.352, -13.212], [1.232, 4.566, -12.949], [-1.7, 4.35, -12.622], [1.561, 2.11, -11.68], [-1.546, 6.67, -11.655], [-0.01, 3.23, -11.659], [3.008, 3.353, -11.588], [-1.516, 2.049, -11.486], [0.039, 7.662, -11.444], [-2.988, 3.236, -11.423], [1.598, 6.636, -11.414], [-1.534, 5.439, -10.114], [1.552, 1.107, -10.046], [-0.006, 4.328, -10.051], [3.066, 4.335, -10.0], [1.528, 5.405, -10.0], [-3.074, 4.375, -9.979], [0.023, 0.008, -9.972], [4.624, 5.391, -9.945], [-1.527, 6.531, -8.503], [-0.008, 3.265, -8.498], [1.541, 2.186, -8.484], [3.083, 3.252, -8.477], [-1.546, 2.178, -8.445], [-3.082, 3.268, -8.456], [1.535, 6.528, -8.446], [0.01, 7.615, -8.449], [-1.538, 5.441, -6.957], [1.535, 1.094, -6.942], [1.544, 5.432, -6.928], [-0.0, 4.353, -6.938], [-1.54, 1.087, -6.92], [3.085, 4.346, -6.925], [-3.082, 4.36, -6.92], [-0.0, -0.001, -6.914], [1.541, 6.529, -5.383], [-0.001, 3.267, -5.398], [-1.537, 6.528, -5.393], [-3.08, 3.268, -5.389], [-1.54, 2.179, -5.381], [3.08, 3.261, -5.392], [1.538, 2.178, -5.389], [0.001, 7.616, -5.387], [-3.079, 4.354, -3.848], [1.539, 5.442, -3.848], [0.0, 0.0, -3.848], [-1.539, 5.442, -3.848], [0.0, 4.354, -3.848], [-1.539, 1.088, -3.848], [3.079, 4.354, -3.848], [1.539, 1.088, -3.848], [-1.539, 6.531, -2.309], [-3.079, 3.265, -2.309], [1.539, 2.177, -2.309], [0.0, 7.619, -2.309], [1.539, 6.531, -2.309], [0.0, 3.265, -2.309], [-1.539, 2.177, -2.309], [3.079, 3.265, -2.309], [-6.157, 4.354, -0.77], [-1.539, 5.442, -0.77], [3.079, 4.354, -0.77], [1.539, 1.088, -0.77], [-3.079, 4.354, -0.77], [1.539, 5.442, -0.77], [0.0, 4.354, -0.77], [-1.539, 1.088, -0.77], [1.539, 2.177, 0.77], [0.0, 7.619, 0.77], [-1.539, 2.177, 0.77], [3.079, 3.265, 0.77], [-1.539, 6.531, 0.77], [-3.079, 3.265, 0.77], [1.539, 6.531, 0.77], [0.0, 3.265, 0.77], [3.079, 4.354, 2.309], [1.539, 1.088, 2.309], [0.0, 4.354, 2.309], [-1.539, 1.088, 2.309], [-6.157, 4.354, 2.309], [-1.539, 5.442, 2.309], [-3.079, 4.354, 2.309], [1.539, 5.442, 2.309], [-1.539, 2.177, 3.848], [3.079, 3.265, 3.848], [1.539, 6.531, 3.848], [0.0, 3.265, 3.848], [1.539, 2.177, 3.848], [0.0, 7.619, 3.848], [-1.539, 6.531, 3.848], [-3.079, 3.265, 3.848], [-0.002, 4.358, 5.382], [-1.537, 1.085, 5.393], [-3.078, 4.351, 5.387], [1.54, 5.443, 5.397], [3.079, 4.354, 5.394], [-4.618, 5.438, 5.38], [0.0, -0.005, 5.389], [-1.543, 5.445, 5.395], [1.537, 2.178, 6.909], [-0.0, 3.269, 6.91], [-1.535, 2.174, 6.934], [-3.075, 3.257, 6.926], [-1.546, 6.531, 6.943], [-0.001, 7.61, 6.933], [1.544, 6.525, 6.946], [3.076, 3.269, 6.945], [1.54, 1.08, 8.431], [-0.004, 4.367, 8.438], [-3.086, 4.345, 8.458], [-0.002, -0.012, 8.465], [-1.552, 5.439, 8.492], [-1.535, 1.089, 8.493], [3.092, 4.355, 8.496], [1.546, 5.439, 8.508], [0.003, 3.262, 9.924], [1.542, 2.205, 9.93], [-0.018, 7.565, 10.009], [-3.097, 3.264, 10.012], [-1.542, 2.196, 10.032], [3.103, 3.258, 10.068], [-1.541, 6.476, 10.083], [1.542, 6.51, 10.086], [1.498, 1.126, 11.392], [-0.002, 0.027, 11.443], [0.041, 4.286, 11.479], [-3.139, 4.446, 11.489], [3.101, 4.41, 11.595], [-1.517, 1.174, 11.613], [1.516, 5.407, 11.648], [-1.502, 5.366, 11.676], [0.842, 2.297, 12.924], [-1.66, 3.271, 13.222], [-0.674, 6.378, 13.417], [-4.69, 4.021, 13.582], [4.836, 4.84, 13.645], [2.166, 5.884, 13.735], [2.929, 3.137, 14.316], [0.158, 4.267, 14.849], [-2.619, 5.061, 15.077], [0.771, 1.691, 15.399], [-1.944, 2.298, 15.677], [-4.555, 3.293, 16.054], [4.958, 4.061, 16.253], [2.163, 4.845, 16.442], [-0.506, 5.938, 16.836], [2.931, 2.272, 17.246], [0.18, 3.23, 17.502], [-2.609, 4.125, 17.747], [0.753, 0.685, 17.975], [-1.994, 1.618, 18.268], [1.453, 6.613, 18.551], [-1.115, 7.672, 18.953], [2.177, 4.097, 19.232], [-0.684, 4.883, 19.44], [-3.256, 5.953, 19.889], [0.221, 2.272, 20.144], [-2.547, 3.173, 20.47], [-5.326, 4.088, 20.631], [4.139, 5.029, 20.873], [1.428, 5.912, 21.192], [-1.317, 6.596, 21.541], [2.283, 3.371, 22.123]]}, "structure_relaxed_in_r2scan": {"lattice_angstrom": [[6.157, 4.354, 0.0], [-6.157, 4.354, 0.0], [5.089, -0.112, 38.192]], "species": ["Ga", "Ti", "Ga", "Ti", "Ga", "Ga", "Ga", "Ti", "Ga", "Ti", "Ga", "Ti", "Ti", "Si", "Si", "C", "C", "Si", "C", "C", "Si", "C", "C", "Si", "Si", "C", "Si", "Si", "C", "Si", "C", "Si", "C", "Si", "C", "Si", "C", "C", "C", "C", "Si", "C", "Si", "Si", "Si", "Si", "C", "Si", "C", "Si", "C", "Si", "C", "Si", "C", "Si", "C", "Si", "C", "Si", "C", "Si", "C", "Si", "C", "Si", "C", "Si", "C", "Si", "C", "Si", "C", "Si", "C", "Si", "C", "Si", "C", "Si", "C", "Si", "C", "Si", "C", "Si", "C", "Si", "C", "Si", "C", "Si", "C", "Si", "C", "Si", "C", "Si", "C", "Si", "C", "Si", "C", "Si", "C", "Si", "C", "Si", "C", "Si", "C", "Si", "C", "Si", "C", "Si", "C", "C", "Si", "Si", "Si", "C", "C", "Si", "C", "C", "Si", "C", "C", "Si", "C", "Si", "Si", "C", "Si", "Si", "Si", "Si", "C", "C", "C", "Ga", "Ti", "Ti", "Ga", "Ti", "Ga", "Ga", "Ga", "Ga", "Ti", "Ga", "Ti", "Ga", "Ti", "Ga", "Ti", "Ga", "Ga", "Ga", "Ti", "Ga", "Ti", "Ga", "Ti", "Ga", "Ti", "Ga", "Ga", "Ga", "Ti", "Ga", "Ti"], "cartesian_positions_angstrom": [[-5.755, 4.253, -16.01], [3.749, 4.96, -15.794], [1.132, 6.05, -15.464], [-1.59, 6.585, -14.983], [1.899, 3.222, -15.01], [-0.626, 4.218, -14.936], [-3.87, 5.244, -14.12], [-0.344, 1.94, -13.797], [-3.175, 2.31, -13.752], [0.32, 7.819, -13.398], [3.906, 4.335, -13.202], [1.169, 4.611, -13.041], [-1.718, 4.319, -12.61], [1.564, 2.134, -11.67], [-1.521, 6.651, -11.662], [-0.014, 3.25, -11.682], [3.035, 3.338, -11.581], [-1.527, 2.025, -11.513], [0.042, 7.655, -11.411], [-3.02, 3.21, -11.43], [1.567, 6.591, -11.434], [-1.531, 5.434, -10.088], [1.552, 1.116, -10.042], [-0.003, 4.329, -10.061], [3.068, 4.337, -10.002], [1.531, 5.401, -9.981], [-3.08, 4.372, -9.994], [0.023, 0.023, -9.966], [4.623, 5.407, -9.946], [-1.525, 6.532, -8.502], [-0.007, 3.262, -8.498], [1.544, 2.186, -8.485], [3.088, 3.255, -8.471], [-1.547, 2.181, -8.45], [-3.086, 3.27, -8.458], [1.533, 6.529, -8.448], [0.01, 7.622, -8.445], [-1.536, 5.44, -6.953], [1.536, 1.094, -6.939], [1.543, 5.433, -6.925], [0.0, 4.351, -6.942], [-1.54, 1.09, -6.918], [3.086, 4.348, -6.926], [-3.082, 4.358, -6.925], [-0.0, 0.001, -6.915], [1.541, 6.529, -5.384], [-0.001, 3.267, -5.397], [-1.537, 6.529, -5.394], [-3.079, 3.268, -5.388], [-1.54, 2.178, -5.382], [3.081, 3.262, -5.39], [1.538, 2.178, -5.391], [0.002, 7.617, -5.384], [-3.079, 4.354, -3.848], [1.539, 5.442, -3.848], [0.0, 0.0, -3.848], [-1.539, 5.442, -3.848], [0.0, 4.354, -3.848], [-1.539, 1.088, -3.848], [3.079, 4.354, -3.848], [1.539, 1.088, -3.848], [-1.539, 6.531, -2.309], [-3.079, 3.265, -2.309], [1.539, 2.177, -2.309], [0.0, 7.619, -2.309], [1.539, 6.531, -2.309], [0.0, 3.265, -2.309], [-1.539, 2.177, -2.309], [3.079, 3.265, -2.309], [-6.157, 4.354, -0.77], [-1.539, 5.442, -0.77], [3.079, 4.354, -0.77], [1.539, 1.088, -0.77], [-3.079, 4.354, -0.77], [1.539, 5.442, -0.77], [0.0, 4.354, -0.77], [-1.539, 1.088, -0.77], [1.539, 2.177, 0.77], [0.0, 7.619, 0.77], [-1.539, 2.177, 0.77], [3.079, 3.265, 0.77], [-1.539, 6.531, 0.77], [-3.079, 3.265, 0.77], [1.539, 6.531, 0.77], [0.0, 3.265, 0.77], [3.079, 4.354, 2.309], [1.539, 1.088, 2.309], [0.0, 4.354, 2.309], [-1.539, 1.088, 2.309], [-6.157, 4.354, 2.309], [-1.539, 5.442, 2.309], [-3.079, 4.354, 2.309], [1.539, 5.442, 2.309], [-1.539, 2.177, 3.848], [3.079, 3.265, 3.848], [1.539, 6.531, 3.848], [0.0, 3.265, 3.848], [1.539, 2.177, 3.848], [0.0, 7.619, 3.848], [-1.539, 6.531, 3.848], [-3.079, 3.265, 3.848], [0.003, 4.357, 5.382], [-1.532, 1.086, 5.392], [-3.072, 4.352, 5.386], [1.545, 5.443, 5.395], [3.085, 4.354, 5.396], [-4.612, 5.439, 5.378], [0.006, -0.005, 5.39], [-1.537, 5.445, 5.394], [1.547, 2.179, 6.907], [0.01, 3.27, 6.91], [-1.526, 2.177, 6.932], [-3.065, 3.261, 6.924], [-1.534, 6.531, 6.944], [0.01, 7.612, 6.934], [1.556, 6.527, 6.945], [3.087, 3.269, 6.945], [1.553, 1.085, 8.427], [0.016, 4.367, 8.44], [-3.072, 4.351, 8.455], [0.009, -0.006, 8.467], [-1.533, 5.438, 8.489], [-1.521, 1.097, 8.49], [3.109, 4.356, 8.498], [1.563, 5.443, 8.505], [0.029, 3.271, 9.929], [1.56, 2.206, 9.925], [-0.001, 7.575, 10.012], [-3.082, 3.282, 10.006], [-1.525, 2.213, 10.03], [3.127, 3.249, 10.062], [-1.517, 6.468, 10.087], [1.56, 6.522, 10.077], [1.516, 1.135, 11.399], [-0.001, 0.048, 11.444], [0.083, 4.296, 11.498], [-3.126, 4.442, 11.505], [3.128, 4.408, 11.578], [-1.508, 1.195, 11.595], [1.561, 5.414, 11.626], [-1.467, 5.354, 11.692], [0.881, 2.292, 12.925], [-1.634, 3.294, 13.208], [-0.744, 6.357, 13.531], [-4.799, 4.011, 13.595], [4.77, 4.846, 13.636], [2.132, 5.897, 13.687], [2.911, 3.112, 14.387], [0.137, 4.261, 14.86], [-2.697, 5.031, 15.029], [0.695, 1.699, 15.398], [-2.013, 2.318, 15.657], [-4.632, 3.312, 16.055], [4.897, 4.06, 16.239], [2.144, 4.84, 16.419], [-0.565, 5.929, 16.846], [2.875, 2.24, 17.252], [0.164, 3.227, 17.525], [-2.662, 4.116, 17.754], [0.698, 0.694, 17.963], [-2.026, 1.635, 18.268], [1.397, 6.584, 18.538], [-1.149, 7.681, 18.932], [2.143, 4.093, 19.209], [-0.721, 4.876, 19.439], [-3.285, 5.97, 19.888], [0.197, 2.258, 20.148], [-2.571, 3.166, 20.478], [-5.335, 4.09, 20.598], [4.085, 5.024, 20.858], [1.39, 5.924, 21.16], [-1.351, 6.578, 21.524], [2.203, 3.369, 22.103]]}}], "notes_on_the_results": {"notes": ["the search could add or remove atoms at the chemical potentials given, as if from a reservoir, and the interface energy includes what that gained; had the two crystals been their only source, with pure elements left over, the same cells would give 2.44 J/m², or less if those elements reacted in turn"]}, "run_times": ["structure search with the learned potential PET-MAD (173 atoms): 1,240 s on 16 vCPUs (AMD EPYC).", "r²SCAN relaxation in our DFT code (173 atoms): 230 s on 16 vCPUs (Intel Xeon).", "r²SCAN single point in our DFT code (173 atoms): 780 s on 16 vCPUs (Intel Xeon)."]}